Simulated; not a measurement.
{"material": "amorphous Sb₁₆Se₇₀.₆Te₁₃.₄", "family": "chalcogenide glasses", "design": {"Ge": 0, "As": 0, "Sb": 16, "Si": 0, "Ga": 0, "chalcogens": {"Se": 84, "Te": 16}}, "nominal_atomic_percent": {"Sb": 16, "Se": 70.56, "Te": 13.44}, "method": "Two learned potentials were used, both NEPs fitted to r²SCAN-D3. The second is the first, fitted further with 1,739 structures of Sb with S, Se or Te. The first cooled 16 melts of about 400 atoms from 1400 K at 0.5 K/ps in LAMMPS. The second cooled 16 melts of about 400 atoms from 1400 K at 0.5 K/ps in LAMMPS. The melts were cooled under 0.1 GPa, which was then released. The density and the number density are the first potential's, at 300 K, over the 16 of its glasses that stayed amorphous. The neighbours are the second's, at 300 K, over the 16 of its own that stayed amorphous, and its density is given apart, as that hasn't been compared with measurements. The mean coordination counts an atom's neighbours, which lie within 1.18 times the sum of the covalent radii. The neighbours are counted in the same way. The rest are means over small cells of about 81 atoms, which the second potential quenched faster, at its own density. r²SCAN-D3 in the DFT code relaxed the atoms without spin, with the volume held, and HSE06 was run on the result. A gap lies between a cell's highest filled and lowest empty levels at Γ. The gap without tail states leaves about four orbitals per hundred atoms out of each band. The formation energy is from the elements' crystals, with no correction. The quench is many orders of magnitude faster than any real melt's, and the glass has no hydrogen or pores, so a deposited film may be denser or lighter. This composition may crystallise or unmix when it is really melted. The potentials' structures are approximate, which can leave the gaps a little too narrow, and the second's haven't been compared with measurements. No glass with Sb and without Ge was compared with measurements. In such selenides the first potential has given Sb four Se at 2.72 Å, where measured Ge–Ga–Sb–Se glasses have three at 2.58 Å, so its network, and with it the density, may be an artefact.", "check_against_measurements": {"summary": "This method's density was compared with 44 bulk chalcogenide glasses. It was 5% low on average and 12% low at worst, and a change between any two was off by 4.4% (root mean square). Between like glasses of one series it did no better than keeping the volume of an atom constant. The error follows the composition, for a reason that is unchecked. Ge–As–Se glasses with at most 25% Ge and at least 60% Se were 6 to 10% too light and GeS₂ 12%, while selenides with 33 to 40% Ge were within 2%, glasses with Ga within about 3%, and tellurides 0 to 5% too light. The number density is the same quantity over the known mean mass, so it has the same errors. No deposited film was compared, and nor was any gap, formation energy or coordination number.", "properties": {"density": {"bar": "met", "least_change_taken_as_resolved": "13%"}, "number density": {"bar": "met", "least_change_taken_as_resolved": "13%"}}}, "density_g_per_cm3": {"mean": 4.878, "standard_error": 0.007}, "atoms_per_nm3": {"mean": 31.806, "standard_error": 0.044}, "mean_coordination": {"mean": 2.217, "standard_error": 0.006}, "formation_energy_ev_per_atom": {"mean": -0.014, "standard_error": 0.006}, "r2scan_gap_ev": null, "r2scan_gap_without_tail_states_ev": {"mean": 1.387, "standard_error": 0.048}, "hse06_gap_ev": null, "hse06_gap_without_tail_states_ev": {"mean": 1.861, "standard_error": 0.051}, "each_glass_density_g_per_cm3": [4.908, 4.882, 4.876, 4.909, 4.869, 4.916, 4.863, 4.901, 4.869, 4.856, 4.825, 4.893, 4.901, 4.883, 4.83, 4.86], "neighbours": {"Sb": {"Se": {"number": 3.185, "distance_angstrom": 2.675}, "Te": {"number": 0.016, "distance_angstrom": 2.958}}, "Se": {"Sb": {"number": 0.722, "distance_angstrom": 2.675}, "Se": {"number": 0.972, "distance_angstrom": 2.365}, "Te": {"number": 0.334, "distance_angstrom": 2.561}}, "Te": {"Sb": {"number": 0.019, "distance_angstrom": 2.958}, "Se": {"number": 1.754, "distance_angstrom": 2.561}, "Te": {"number": 0.269, "distance_angstrom": 2.81}}}, "small_cells": {"asked": 6, "relaxed": 6, "with_hse06": 6, "whose_relaxation_ended_early": 0, "with_crystalline_order": 0}, "second_potentials_density_g_per_cm3": {"mean": 4.735, "standard_error": 0.006}, "notes_on_the_results": {"why_null": "Values of r2scan_gap_ev and hse06_gap_ev that aren't known to be sound are left out."}, "run_times": ["the first learned potential's quench at 0.5 K/ps in LAMMPS, 4 melts to a run, 4 runs (400 to 401 atoms): 8,951 to 9,447 s each on 4 vCPUs (AMD EPYC).", "the second learned potential's quench at 0.5 K/ps in LAMMPS, 16 melts to a run: 5,784 s on 16 vCPUs (AMD EPYC).", "the second learned potential's quench of small cells in LAMMPS, 6 cells to a run: 96 s on 8 vCPUs (Intel Xeon).", "r²SCAN-D3 relaxation of the atoms in the DFT code, 6 cells to a run: 1,177 s on 16 vCPUs (Intel Xeon).", "HSE06 single point, 6 cells to a run: 237 s on 16 vCPUs (Intel Xeon).", "r²SCAN-D3 single point, 6 cells to a run: 38 s on 16 vCPUs (AMD EPYC)."]}